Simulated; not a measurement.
{"property": "binding energies and charge levels of a defect pair", "host": "silicon", "formula": "Si", "space_group": "Fd-3m", "defect": "Al on a site of Si next to C on a site of Si", "symbol": "Al_Si–C_Si", "method": "The defects' values and the gaps are calculated by DFT, and not measured. The main ones are the hybrid HSE06's, with r²SCAN's beside them where those were obtained. The program is the DFT code, a plane-wave PAW code, at 420 eV, with one mean-value k-point in each supercell. In every functional the cell is held at r²SCAN's lattice, and the host's sites and the distances between them are r²SCAN's. At each charge r²SCAN relaxed many starts in the small cell (sites, bonds made or broken, spins and random moves), and the best of those in the main cell. HSE06 then relaxed the best few at the charges that might be stable, with further starts where a carrier might settle on one atom. In the main cell the lowest states' energies add r²SCAN's change from that k-point to a 2×2×2 mesh. Charged cells have Kumagai and Oba's correction (Phys. Rev. B 89, 195205), by our own code, with the static permittivity. Band edges are the perfect crystal's in the same functional, a hybrid's from a coarse mesh plus r²SCAN's change to a fine one, and they aren't shifted to the measured gap. As a check of the size, r²SCAN's lowest structures were relaxed again in the large cell. There is no spin–orbit coupling, dispersion term or vibrational energy. Each run's spin is collinear and fixed. Open shells with no net spin were tried only on dangling bonds in a covalent crystal, or where some moments had turned over by themselves. Holes on separate anions were mostly tried only with parallel spins, so their net spin is undecided.", "known_error": "Against 60 measured levels of pairs, most of them in Si and none a deep one in an oxide, this method's HSE06 missed by 0.09 eV on average and by at most 0.42, so close levels or spins may be in the wrong order, and 14 of the 60 came out metastable or at or beyond a band's edge. Against 18 measured binding energies HSE06 missed by 0.21 eV on average and by at most 0.74, nearly always binding too strongly. Other functionals' values weren't checked against measurements. Levels in wide-gap oxides and nitrides are probably less sure, since they move with the share of exact exchange. The large cell moved about 95% of r²SCAN's levels and bindings by 0.09 eV or less, though it tends to move a layered host's further. Searching 61 defects again, with three times the random moves, found a lower state in HSE06 for 5 of them, by 0.2 to 0.5 eV, and at 7 of 183 stable charges.", "definitions": "The two parts are nearest neighbours of their kinds of site, and an interstitial lies beside its partner or on an atom beside it. A binding energy is the separate parts' energy less the pair's, so it's positive where they attract. At a fixed charge the parts share it in the cheapest way that their counted states allow, which may leave a hole (h⁺) or an electron (e⁻) to the crystal. At a given Fermi level each has its own stable charge, and electrons come and go at that level. A neutral defect is the lowest of its neutral state and its charged ones with their carriers given to the crystal, at the band's edge or self-trapped. Each charge has the lowest sites, shape and spin that were found for it, so a level may join states on unlike sites. Levels are thermodynamic. Stable charges, structures and unlabelled values are HSE06's. A level at or just beyond an edge is of a localised state, and may lie inside the real gap, above all where HSE06's is too narrow. Another functional's values are for the same charges, from its own valence band, and may lie outside its own gap. They're left out where no such state was obtained in it, or its lowest isn't counted. A state isn't counted if a carrier has over 30% of its weight spread on the far half of the atoms, so shallow, hydrogen-like levels are missing, and such a donor or acceptor shows as charged across the gap. Nor is one in which the host breaks down at an extreme charge, by joining its anions with more holes than the parts bring or by further atoms leaving their sites, though most that have a milder charge's shape do count, as do most pairs with v_O at +2. Such states weren't searched in full. A state's energy is its cell's less the perfect cell's, with its electrons exchanged at the valence band's top and no reservoir for its atoms. Its nearest atoms are in Å from its middle. An atom's moment is the spin in its share of the cell, which can be a neighbour's dangling bond's. A small v is a vacancy.", "notes_with_values_in_HSE06_unless_they_name_another_method": [], "band_gap_eV": {"HSE06": 1.14, "r2SCAN": 0.77}, "binding_energies": {"at_fixed_charge": [{"reaction": "Al_Si(-1) + C_Si(0) → Al_Si–C_Si(-1)", "binding_eV": {"HSE06": 0.71, "r2SCAN": 0.72, "r2SCAN_in_the_large_cell": 0.72}}], "by_fermi_level_in_HSE06": [{"fermi_level": "the valence band's top", "reaction": "Al_Si(-1) + C_Si(0) → Al_Si–C_Si(-1)", "binding_eV": {"HSE06": 0.71}}, {"fermi_level": "mid-gap", "reaction": "Al_Si(-1) + C_Si(0) → Al_Si–C_Si(-1)", "binding_eV": {"HSE06": 0.71}}, {"fermi_level": "the conduction band's bottom", "reaction": "Al_Si(-1) + C_Si(0) → Al_Si–C_Si(-1)", "binding_eV": {"HSE06": 0.71}}], "between_neutral_defects_in_HSE06": {"binding_eV": {"HSE06": 0.71}, "with_their_carriers_in_the_crystal": ["Al_Si–C_Si(-1)", "Al_Si(-1)"]}, "further_apart_in_r2SCAN": {"charge": -1, "about": "Some pairings beyond nearest neighbours, on the nearest pair's kinds of site, each relaxed once at its spin, with no search. A negative energy means that it's bound more strongly.", "pairings": [{"sites_apart_Å": 3.85, "energy_above_the_nearest_pair_eV": {"r2SCAN": 0.66}}, {"sites_apart_Å": 4.52, "energy_above_the_nearest_pair_eV": {"r2SCAN": 0.76}}, {"sites_apart_Å": 5.45, "energy_above_the_nearest_pair_eV": {"r2SCAN": 0.73}}]}}, "stable_charges_in_HSE06": [-1], "charge_transition_levels": [], "parts_alone": {"Al_Si": {"stable_charges_in_HSE06": [-1], "charge_transition_levels": []}, "C_Si": {"stable_charges_in_HSE06": [0], "charge_transition_levels": []}}, "states": [{"method": "HSE06, with r²SCAN's change to the finer mesh in its energy", "charge": -1, "stable_for_fermi_levels_eV": [0.0, 1.14], "net_spin_μB": 0, "structure": "One C lies on a 4-fold site of Si, with 3 Si at 1.96 to 1.97 Å and 1 Al at 2.09 Å. One Al lies 0.41 Å from a 4-fold site of Si, with 1 C at 2.09 Å and 3 Si at 2.47 to 2.48 Å. Those two atoms are 2.09 Å apart.", "energy_eV": {"HSE06": 486.026}, "of_which_Kumagai_Oba_correction_eV": 0.131, "nearest_atoms": ["C 0.60 -0.61 -0.60", "Al -0.60 0.61 0.60", "Si 1.70 -1.70 0.60", "Si 1.70 0.60 -1.70", "Si -0.61 -1.70 -1.70", "Si 0.54 2.15 2.16", "Si -2.16 2.15 -0.54", "Si -2.16 -0.54 2.16"]}], "search": {"charges_tried": [-3, -2, -1, 0, 1], "r2SCAN_relaxations_in_the_small_cell": 179, "r2SCAN_relaxations_in_the_main_cell": 5, "HSE06_relaxations": 1}, "host_crystal": {"lattice": "relaxed in r²SCAN", "primitive_cell_Å": ["0.0000 2.7221 -2.7221", "-2.7221 -2.7221 0.0000", "0.0000 2.7221 2.7221"], "atoms_Å": ["Si -2.0415 0.6805 -2.0416", "Si -0.6805 2.0416 2.0416"], "static_permittivity_in_r2SCAN_xx_yy_zz": [11.7, 11.7, 11.7], "supercells": {"small": {"atoms": 64, "nearest_image_Å": 10.9}, "main": {"atoms": 216, "nearest_image_Å": 16.3, "matrix": [[-3, -6, -3], [-3, 0, 3], [-3, 0, -3]], "k_point": [0.23, -0.23, -0.25]}, "large": {"atoms": 512, "nearest_image_Å": 21.8}}}, "run_times": ["search of many r²SCAN relaxations, four at a time, in the small cell, 8 runs (64 atoms): 233 to 935 s each on 16 vCPUs (AMD EPYC).", "r²SCAN relaxation, in the main cell, 9 runs: 70 to 216 s each on 8 vCPUs (AMD EPYC, Intel Xeon).", "HSE06 band edges, in the primitive cell (2 atoms): 7 s on 32 vCPUs (AMD EPYC).", "r²SCAN band edges, in the primitive cell, 2 runs (2 atoms): 6 to 14 s each on 32 vCPUs (AMD EPYC).", "HSE06 relaxation, in the main cell, 2 runs: 7 to 8 s each on one H100.", "r²SCAN single point, in the main cell on 2×2×2 k-points, 6 runs: 87 to 238 s each on 16 vCPUs (AMD EPYC, Intel Xeon).", "r²SCAN single point, in the main cell: 65 s on 8 vCPUs (AMD EPYC).", "r²SCAN relaxation, in the large cell: 113 s on 32 vCPUs (AMD EPYC).", "r²SCAN relaxation, in the large cell: 10 s on one H100."]}